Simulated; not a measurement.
{"title": "Si in place of Ge, by its depth in H-covered Ge(001)-2×1", "sort": "surface segregation", "process": "epitaxy on Ge from the vapour, or its doping, pretreatment or contamination", "equation": "Si (deep) + Ge (shallow) → Si (shallow) + Ge (deep)", "surface": "H-covered Ge(001)-2×1: rows of dimers, four to a cell. Each dangling bond bears H.", "series": [{"series": "surface segregation, as the cover changes (dopant: Si; crystal: Ge; face: (001)-2×1; in a cell of four dimers)", "what_changes": "the cover", "here": "H"}, {"series": "surface segregation, as the dopant changes (crystal: Ge; face: (001)-2×1; cover: H; in a cell of four dimers)", "what_changes": "the dopant", "here": "Si"}, {"series": "surface segregation, as the crystal changes (dopant: Si; face: (001)-2×1; cover: H)", "what_changes": "the crystal", "here": "Ge, in a cell of four dimers"}, {"series": "surface segregation, as the face changes (dopant: Si; crystal: Ge; cover: H)", "what_changes": "the face", "here": "(001)-2×1, in a cell of four dimers"}], "method": {"slab": "The slab has 14 atomic layers, and was built at the bulk's r²SCAN+rVV10 lattice constants. Its lowest two layers are held, as is the underside's ending of H. The top's reconstruction and cover were chosen, and weren't tested against others. The dopant was relaxed from the lattice's sites. No other form, such as an interstitial, was searched for. For this record DFT relaxed all but the 32 held atoms of the slab's 136 (Ge₁₁₁SiH₂₄), in a periodic cell of 11.31 by 11.31 Å at 90° (1.28 nm²) that is 32.5 Å high.", "dft": "Plane-wave PAW DFT in our DFT code, with a cutoff of 510 eV (around which the plane waves fade out), a 2×2 mesh of k-points shifted from Γ by 0.5 and 0.5 of a step, Gaussian smearing of 0.02 eV and a dipole correction. Structures were converged on r²SCAN+rVV10's own forces, to 0.03 eV/Å unless a doubt says otherwise, by our optimiser, in which a learned potential only chooses the next point. Each energy is then a single point with a search for lower electronic states, magnetic ones included. The values in HSE06-D3(BJ), rev-vdW-DF2 and RPBE are such single points on r²SCAN+rVV10's structures, and not those methods' own minima or saddles. RPBE has no dispersion term, so can put a state that dispersion binds, as it does a large adsorbed molecule, far too high.", "search": "Each slab was relaxed by DFT from the built lattice, with no search for rebuilt forms, so a lower form may exist."}, "known_errors": ["This sort of step missed our check against measurements. Against 6 measured segregation enthalpies on Si(001) and Ge(001), r²SCAN+rVV10 was off by 0.29 eV on average (53% of their mean size), and too low in 4. On the same structures the error was 0.30 eV (53%) in HSE06-D3(BJ), 0.26 eV (47%) in rev-vdW-DF2, 0.28 eV (51%) in RPBE. Of 9 differences over 0.3 eV between those cases, r²SCAN+rVV10 had the right sign in 8, and was off by 0.39 eV (72%) on average. The references are all one laboratory's, from growth that may not have reached equilibrium, and no compound was checked.", "On our structures, mostly of non-metals, VASP's single points repeated 133 of r²SCAN+rVV10's barriers to 0.008 eV on average (1% of their mean size), and 159 reaction energies to 0.012 eV (1%). A finer k-mesh moved such values by under 0.01 eV on average (under 1%), and by 0.17 eV at most.", "Segregation energies can depend more on the k-mesh than that average, where the dopant gives a carrier. A dopant can also give its carrier to the surface's own states, and its energy then needn't have levelled off by the deep reference's layer.", "Energies are electronic ones, extrapolated to no smearing, with no zero-point, thermal or entropy terms and no spin–orbit coupling. They hold for this slab and coverage, and the slab's size wasn't varied for this case."], "values": [{"quantity": "segregation energy to the top atomic layer", "definition": "The neutral slab's energy with the Si atom there, less that with it in the ninth atomic layer, so it's negative where the shallower site is favoured. There is one Si atom to 128 Å² of the face, so neither state is the dilute bulk's. In a covered site the Si atom starts bonded to that site's H.", "eV": {"r²SCAN+rVV10": -0.13, "HSE06-D3(BJ)": -0.12, "rev-vdW-DF2": -0.13, "RPBE": -0.13}, "agreement": "The slab's 3 methods with dispersion agree on the sign, and span 0.01 eV, or 8% of r²SCAN+rVV10's value. RPBE, without dispersion, has the same sign as r²SCAN+rVV10."}, {"quantity": "segregation energy to the second atomic layer", "definition": "As for the value before, at this site.", "eV": {"r²SCAN+rVV10": 0.0, "HSE06-D3(BJ)": 0.0, "rev-vdW-DF2": 0.0, "RPBE": -0.01}, "agreement": "The slab's 3 methods with dispersion span 0.00 eV."}, {"quantity": "segregation energy to the third atomic layer (between the dimer rows)", "definition": "As for the value before, at this site.", "eV": {"r²SCAN+rVV10": 0.03, "HSE06-D3(BJ)": 0.04, "rev-vdW-DF2": 0.04, "RPBE": 0.04}, "agreement": "The slab's 3 methods with dispersion agree on the sign, and span 0.01 eV."}, {"quantity": "segregation energy to the third atomic layer (under a dimer row)", "definition": "As for the value before, at this site.", "eV": {"r²SCAN+rVV10": -0.03, "HSE06-D3(BJ)": -0.04, "rev-vdW-DF2": -0.03, "RPBE": -0.04}, "agreement": "The slab's 3 methods with dispersion agree on the sign, and span 0.01 eV."}, {"quantity": "segregation energy to the fourth atomic layer (between the dimer rows)", "definition": "As for the value before, at this site.", "eV": {"r²SCAN+rVV10": 0.04, "HSE06-D3(BJ)": 0.04, "rev-vdW-DF2": 0.04, "RPBE": 0.04}, "agreement": "The slab's 3 methods with dispersion agree on the sign, and span 0.00 eV. RPBE, without dispersion, has the same sign as r²SCAN+rVV10."}, {"quantity": "segregation energy to the fourth atomic layer (under a dimer row)", "definition": "As for the value before, at this site.", "eV": {"r²SCAN+rVV10": -0.04, "HSE06-D3(BJ)": -0.05, "rev-vdW-DF2": -0.05, "RPBE": -0.05}, "agreement": "The slab's 3 methods with dispersion agree on the sign, and span 0.01 eV. RPBE, without dispersion, has the same sign as r²SCAN+rVV10."}, {"quantity": "segregation energy to the sixth atomic layer", "definition": "As for the value before, at this site.", "eV": {"r²SCAN+rVV10": 0.0, "HSE06-D3(BJ)": 0.0, "rev-vdW-DF2": 0.0, "RPBE": 0.0}, "agreement": "The slab's 3 methods with dispersion span 0.00 eV."}], "states": {"about": "All of these are r²SCAN+rVV10's, unless a key names another method. An atom's number is its place in the cell, and a bonded neighbour is any atom within about 1.3 times the sum of the covalent radii, which at a saddle can be a mere contact. Bader's charges are left out where their basins were doubtful, and on a slab with covalent bonds between like atoms, where their signs can mislead. Löwdin's are on another scale, and are too positive by the electrons that their orbitals miss, as their mean shows. A slab's gap and edges are those of the whole thin slab at its k-points, surface states and underside included, so they aren't the material's own. Those points omit Γ, so they can overstate even the slab's gap, and serve only to compare states. The dipole is the whole cell's, and is positive where its positive end is on top.", "each": [{"state": "Si in the top atomic layer", "formula": "Ge₁₁₁SiH₂₄", "forms_relaxed_by_dft": 1, "bonded_neighbours_Å": {"Si6": "H135 1.49, Ge13 2.40, Ge12 2.40, Ge8 2.45"}, "loewdin_charges_e": {"Si6": 0.21, "mean of all atoms": 0.03}, "gap_eV": {"r²SCAN+rVV10": 0.97, "HSE06-D3(BJ)": 1.33}, "band_edges_from_the_vacuum_eV": {"r²SCAN+rVV10": {"highest_filled": -4.61, "lowest_empty": -3.64}, "HSE06-D3(BJ)": {"highest_filled": -4.75, "lowest_empty": -3.42}}, "dipole_e_Å": 0.09, "positions_Å": "Si6 6.19 6.19 25.17; Ge8 7.92 7.92 25.20; Ge12 7.14 4.35 23.96; Ge13 4.35 7.14 23.96; H135 5.82 5.82 26.57"}, {"state": "Si in the second atomic layer", "formula": "Ge₁₁₁SiH₂₄", "forms_relaxed_by_dft": 1, "bonded_neighbours_Å": {"Si12": "Ge22 2.40, Ge6 2.40, Ge4 2.40, Ge20 2.44"}, "loewdin_charges_e": {"Si12": 0.12, "mean of all atoms": 0.03}, "gap_eV": {"r²SCAN+rVV10": 0.99, "HSE06-D3(BJ)": 1.35}, "band_edges_from_the_vacuum_eV": {"r²SCAN+rVV10": {"highest_filled": -4.61, "lowest_empty": -3.62}, "HSE06-D3(BJ)": {"highest_filled": -4.75, "lowest_empty": -3.4}}, "dipole_e_Å": 0.09, "positions_Å": "Ge4 8.98 3.38 25.17; Ge6 6.20 6.15 25.17; Si12 7.17 4.34 23.92; Ge20 5.68 2.85 22.69; Ge22 8.47 5.65 22.38"}, {"state": "Si in the third atomic layer (between the dimer rows)", "formula": "Ge₁₁₁SiH₂₄", "forms_relaxed_by_dft": 1, "bonded_neighbours_Å": {"Si20": "Ge26 2.43, Ge27 2.43, Ge9 2.43, Ge12 2.43"}, "loewdin_charges_e": {"Si20": 0.16, "mean of all atoms": 0.03}, "gap_eV": {"r²SCAN+rVV10": 1.0, "HSE06-D3(BJ)": 1.36}, "band_edges_from_the_vacuum_eV": {"r²SCAN+rVV10": {"highest_filled": -4.61, "lowest_empty": -3.61}, "HSE06-D3(BJ)": {"highest_filled": -4.75, "lowest_empty": -3.39}}, "dipole_e_Å": 0.09, "positions_Å": "Ge9 4.18 1.35 23.91; Ge12 7.13 4.30 23.91; Si20 5.66 2.83 22.66; Ge26 7.05 1.43 21.24; Ge27 4.26 4.22 21.24"}, {"state": "Si in the third atomic layer (under a dimer row)", "formula": "Ge₁₁₁SiH₂₄", "forms_relaxed_by_dft": 1, "bonded_neighbours_Å": {"Si22": "Ge28 2.38, Ge30 2.38, Ge14 2.40, Ge12 2.40"}, "loewdin_charges_e": {"Si22": 0.12, "mean of all atoms": 0.03}, "gap_eV": {"r²SCAN+rVV10": 0.98, "HSE06-D3(BJ)": 1.35}, "band_edges_from_the_vacuum_eV": {"r²SCAN+rVV10": {"highest_filled": -4.6, "lowest_empty": -3.62}, "HSE06-D3(BJ)": {"highest_filled": -4.75, "lowest_empty": -3.4}}, "dipole_e_Å": 0.09, "positions_Å": "Ge12 7.18 4.35 23.90; Ge14 9.80 6.97 23.90; Si22 8.49 5.66 22.38; Ge28 9.88 4.26 21.03; Ge30 7.09 7.05 21.03"}, {"state": "Si in the fourth atomic layer (between the dimer rows)", "formula": "Ge₁₁₁SiH₂₄", "forms_relaxed_by_dft": 1, "bonded_neighbours_Å": {"Si27": "Ge38 2.43, Ge35 2.43, Ge21 2.43, Ge20 2.43"}, "loewdin_charges_e": {"Si27": 0.13, "mean of all atoms": 0.03}, "gap_eV": {"r²SCAN+rVV10": 0.99, "HSE06-D3(BJ)": 1.35}, "band_edges_from_the_vacuum_eV": {"r²SCAN+rVV10": {"highest_filled": -4.61, "lowest_empty": -3.63}, "HSE06-D3(BJ)": {"highest_filled": -4.76, "lowest_empty": -3.41}}, "dipole_e_Å": 0.09, "positions_Å": "Ge20 5.63 2.85 22.65; Ge21 2.85 5.63 22.65; Si27 4.24 4.24 21.22; Ge35 2.89 2.89 19.73; Ge38 5.60 5.60 19.73"}, {"state": "Si in the fourth atomic layer (under a dimer row)", "formula": "Ge₁₁₁SiH₂₄", "forms_relaxed_by_dft": 1, "bonded_neighbours_Å": {"Si30": "Ge24 2.38, Ge22 2.38, Ge38 2.39, Ge40 2.39"}, "loewdin_charges_e": {"Si30": 0.14, "mean of all atoms": 0.03}, "gap_eV": {"r²SCAN+rVV10": 0.99, "HSE06-D3(BJ)": 1.35}, "band_edges_from_the_vacuum_eV": {"r²SCAN+rVV10": {"highest_filled": -4.61, "lowest_empty": -3.62}, "HSE06-D3(BJ)": {"highest_filled": -4.75, "lowest_empty": -3.4}}, "dipole_e_Å": 0.09, "positions_Å": "Ge22 8.46 5.68 22.35; Ge24 5.68 8.46 22.35; Si30 7.07 7.07 21.01; Ge38 5.65 5.65 19.72; Ge40 8.50 8.50 19.72"}, {"state": "Si in the sixth atomic layer", "formula": "Ge₁₁₁SiH₂₄", "forms_relaxed_by_dft": 1, "bonded_neighbours_Å": {"Si44": "Ge52 2.40, Ge36 2.41, Ge38 2.41, Ge54 2.42"}, "loewdin_charges_e": {"Si44": 0.14, "mean of all atoms": 0.03}, "gap_eV": {"r²SCAN+rVV10": 0.99, "HSE06-D3(BJ)": 1.35}, "band_edges_from_the_vacuum_eV": {"r²SCAN+rVV10": {"highest_filled": -4.61, "lowest_empty": -3.63}, "HSE06-D3(BJ)": {"highest_filled": -4.76, "lowest_empty": -3.41}}, "dipole_e_Å": 0.09, "positions_Å": "Ge36 8.43 2.82 19.68; Ge38 5.64 5.60 19.68; Si44 7.05 4.22 18.29; Ge52 5.68 2.85 16.86; Ge54 8.46 5.63 16.93"}, {"state": "Si in the ninth atomic layer", "formula": "Ge₁₁₁SiH₂₄", "forms_relaxed_by_dft": 1, "bonded_neighbours_Å": {"Si70": "Ge59 2.40, Ge77 2.41, Ge76 2.41, Ge62 2.41"}, "loewdin_charges_e": {"Si70": 0.14, "mean of all atoms": 0.03}, "gap_eV": {"r²SCAN+rVV10": 1.0, "HSE06-D3(BJ)": 1.36}, "band_edges_from_the_vacuum_eV": {"r²SCAN+rVV10": {"highest_filled": -4.61, "lowest_empty": -3.62}, "HSE06-D3(BJ)": {"highest_filled": -4.76, "lowest_empty": -3.4}}, "dipole_e_Å": 0.09, "positions_Å": "Ge59 4.27 4.27 15.41; Ge62 7.05 7.05 15.46; Si70 5.67 5.66 14.05; Ge76 7.06 4.27 12.66; Ge77 4.27 7.05 12.66"}]}, "run_times": ["r²SCAN+rVV10 relaxation in our DFT code, with the learned potential PET-MAD choosing the steps, 8 runs (136 atoms): 119 to 455 s each on 16 vCPUs (AMD EPYC, Intel Xeon).", "r²SCAN+rVV10 single point in our DFT code, with a search for lower electronic states, 8 runs (136 atoms): 392 to 1,082 s each on 16 vCPUs (AMD EPYC, AMD EPYC 9755, Intel Xeon).", "rev-vdW-DF2 single point in our DFT code, with a search for lower electronic states, 8 runs (136 atoms): 288 to 757 s each on 16 vCPUs (AMD EPYC, Intel Xeon).", "RPBE single point in our DFT code, with a search for lower electronic states, 8 runs (136 atoms): 234 to 645 s each on 16 vCPUs (AMD EPYC, Intel Xeon).", "HSE06-D3(BJ) single point in our DFT code, with a search for lower electronic states, 8 runs (136 atoms): 36 to 40 s each on one H100."]}